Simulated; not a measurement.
{"material": "amorphous Bi₇₀Nb₃₀ oxide", "family": "optical oxide films and glasses", "design": {"base": "Bi", "second": "Nb", "second_percent": 30, "third": null, "third_percent": 0, "fourth": null, "fourth_percent": 0}, "nominal_atomic_percent": {"Bi": 25.0, "Nb": 10.71, "O": 64.29}, "method": "The learned potential PET-MAD-S 1.6 cooled 6 melts of about 101 atoms (starting temperature 3800 to 4300 K) at 83 to 94 K/ps, with its pressure corrected to DFT's, to 45% of their starting temperature, and then to 300 K in a few ps. r²SCAN+rVV10 then relaxed each glass's atoms and volume at 0 K. Springs kept the hot anions from pairing. So fast a quench leaves more disorder than a real glass has, and the composition may really crystallise or unmix. VASP then calculated the cells in r²SCAN+rVV10 at one k-point, without spin. A cell counts as relaxed if no force is over 0.15 eV/Å. A learned potential proposes how the ions follow a strain or a field, and directions in which it slides are pinned. That can leave one cell's modulus a fifth too high. The moduli are Voigt's averages, an upper bound. Neighbours are counted within 1.32 times the cation's usual distance to its three nearest anions, and their means are over the cations. The mean bond length averages each kind of bond's median. The formation energy is from the elements' crystals and molecules, whose runs had their own cutoff and k-meshes, with no correction. The electrons' responses are plain r²SCAN's. ε∞ and the Born charges are from our DFT code, by perturbation theory on a 3×3×3 mesh, and the ions' part of κ from its r²SCAN+rVV10 forces at one k-point. For the charges and the ions' part, our DFT code first relaxed each cell's atoms and volume again, in r²SCAN+rVV10. ε∞, the other values and any relaxed structure shown are of the cells as VASP had relaxed them. The spectrum is VASP's, of independent electrons on a 2×2×2 mesh, with the empty bands raised by HSE06's shift. Tauc's line is fitted where α is 30,000 to 200,000 per cm, and no gap is given where it ends well below the cells' lowest transitions. The index is at 633 nm, from our DFT code's ε∞, with that spectrum's dispersion.", "check_against_measurements": {"summary": "Against measurements on dense films and bulk glasses of oxides and oxynitrides, this method's mean error, and its root-mean-square error in a change, were: density 1% low and 5% (45 cases); Young's modulus 18% low and 21% (29 cases); index 1% high and 3% (34 cases); dielectric constant κ 3% low and 37% (76 cases); Tauc gap 13% low and 23% (31 cases, and 1 with no value). Over amorphous materials of all sorts, they were 1% high and 2% for 50 bond lengths, and 1% high and 13% for 53 coordination numbers. No formation energy or thermal conductivity was compared. Those cases had ε∞, the Born charges and the forces from VASP, so the index and κ with our DFT code's haven't been compared with measurements.", "properties": {"density": {"bar": "met", "least_change_taken_as_resolved": "12%"}, "Young's modulus": {"bar": "missed, with an error in a change of 21% (23% among films), against a bar of 11% and 64% for predicting no change", "least_change_taken_as_resolved": "26%"}, "refractive index": {"bar": "missed, with an error in a change of 4.1% among films, against a bar of 3.5% and 19% for predicting no change", "least_change_taken_as_resolved": "7%"}, "dielectric constant κ": {"bar": "missed, with an error in a change of 37% (45% among films), against a bar of 15% and 90% for predicting no change", "least_change_taken_as_resolved": "57%"}, "Tauc gap": {"bar": "missed, with an error in a change of 23%, against a bar of 9% and 39% for predicting no change", "least_change_taken_as_resolved": "26%"}, "mean bond length": {"bar": "missed, with an error in a change of 2.7% among films, against a bar of 2% and 22% for predicting no change", "least_change_taken_as_resolved": "4%"}, "mean coordination number": {"bar": "missed, with an error in a change of 13% (15% among films), against a bar of 10% and 69% for predicting no change", "least_change_taken_as_resolved": "17%"}}}, "density_g_per_cm3": {"mean": 7.436, "standard_error": 0.102, "cells": 5}, "youngs_modulus_gpa": {"mean": 51.449, "standard_error": 2.26, "cells": 5}, "refractive_index": {"mean": 2.36, "standard_error": 0.025, "cells": 4}, "static_dielectric_constant": {"mean": 33.017, "standard_error": 1.648, "cells": 4}, "tauc_gap_ev": {"mean": 3.498, "standard_error": 0.046, "cells": 4}, "mean_coordination": {"mean": 5.522, "standard_error": 0.033, "cells": 5}, "mean_bond_length_angstrom": {"mean": 2.212, "standard_error": 0.006, "cells": 5}, "formation_energy_ev_per_atom": {"mean": -1.915, "standard_error": 0.01, "cells": 5}, "reuss_lower_bound_on_youngs_modulus_gpa": 46.268, "neighbours": {"Bi": {"O": {"number": 5.5, "median_distance_angstrom": 2.319}}, "Nb": {"O": {"number": 5.574, "median_distance_angstrom": 1.967}}, "O": {"Bi": {"number": 2.139, "median_distance_angstrom": 2.319}, "Nb": {"number": 0.929, "median_distance_angstrom": 1.967}}}, "spectrum": {"note": "Near and below the gap it includes the defect states that so fast a quench leaves.", "photon_energy_ev": [2.5, 3.0, 3.5, 4.0, 4.5, 5.0, 5.5, 6.0, 6.5], "epsilon_2": [0.0, 0.0, 0.011, 0.861, 2.726, 4.527, 6.298, 6.947, 7.087]}, "notes_on_the_results": {"remarks": ["1 of the 6 melts ended with a void, as over 6% of its volume lies over 2.5 Å from any atom, and is left out.", "HSE06's highest filled and lowest empty levels at Γ, which may be a defect's, lie 3.50, 3.67, 3.70, 3.55 eV apart in the cells. It puts the six levels on each side of the gap 0.78 eV further apart, on average, than r²SCAN does.", "Tauc's line is fitted to the cells' mean r²SCAN spectrum of independent electrons, raised by that much, where α is 30,000 to 200,000 cm⁻¹. α first reaches 10,000 cm⁻¹ at 3.75 eV and 100,000 cm⁻¹ at 4.20 eV.", "The cells' own indices are 2.297, 2.363, 2.420, 2.361, and those cells' mean density is 7.458 g/cm³."]}, "run_times": ["r²SCAN response to a field in our DFT code, 8 runs (100 to 101 atoms): 32 to 42 s each on one H100.", "r²SCAN+rVV10 relaxation in our DFT code, 4 runs (100 to 101 atoms): 96 to 406 s each on 8 vCPUs (AMD EPYC, Intel Xeon).", "r²SCAN+rVV10 force constants in our DFT code, along moves proposed by the learned potential PET-MAD-S 1.6, 4 runs (100 to 101 atoms): 153 to 498 s each on 8 vCPUs (AMD EPYC, Intel Xeon)."]}